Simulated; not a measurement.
{"formula": "Cu2CdSnTe4", "space_group": "I-42m", "property": "refractive index and optical absorption", "method": {"name": "r²SCAN+rVV10 by independent particles, moved to HSE06's gap, without excitons, local fields, phonons or spin–orbit coupling", "program": "dft", "known_error": "In our tests on 54 crystals with direct gaps over 1.2 eV, it missed the refractive index measured below the gap by 3% on average, while Abbe numbers were about a quarter too high, and absorption near the edge was often only half the measured."}, "notes": ["The onsets share the error of HSE06's gap. In our tests on 80 compounds of Cu or Ag, HSE06 missed the measured gap by 0.35 eV on average, and was usually too narrow.", "The remaining notes are on the crystal's structure and ground state.", "r²SCAN+rVV10 puts Cu's and Ag's filled d levels too high, so such a compound's gap is typically 0.6 to 1.1 eV too narrow, and can close.", "With spin–orbit coupling a gap in r²SCAN+rVV10 is usually too narrow, so it needn't be nearer the real one than the gap without."], "caution": "Some of these results are doubtful; see the notes after them.", "values": {"refractive_index_at_long_wavelengths": 3.45, "electronic_permittivity": 11.9, "refractive_index_at_589_nm": 2.92, "refractive_index_at_589_nm_by_polarisation": {"across c": 2.91, "along c": 2.96}, "birefringence_at_long_wavelengths": 0.201, "birefringence_at_589_nm": 0.051, "abbe_number": null, "onset_of_direct_absorption_at_1_per_μm_eV": 0.74, "onset_above_band_gap_eV": 0.03, "onset_of_direct_absorption_at_10_per_μm_eV": 1.5, "direct_absorption_at_589_nm_per_μm": 29, "efficiency_of_an_ideal_solar_cell_0.5_μm_thick_by_direct_absorption_percent": 22.9}, "structure": {"cell": {"a": 6.218, "c": 12.3}, "sites": [["Cu", "4d", 0, 0.5, 0.25], ["Cd", "2a", 0, 0, 0], ["Sn", "2b", 0, 0, 0.5], ["Te", "8i", 0.2479, 0.2479, 0.358]], "relaxed_in": "r²SCAN+rVV10", "starting_structure": "a calculated one from the Materials Project"}, "ground_state": {"method": "r²SCAN+rVV10", "program": "dft", "energy_above_hull_meV_per_atom": 12, "magnetic_order": "none"}, "notes_on_the_results": {"notes": ["Every transition is moved up by 0.52 eV, which makes the least direct gap 0.71 eV, as in HSE06. That is also its band gap.", "The transition across r²SCAN+rVV10's least direct gap, at Γ, is allowed: its Kane energy 2|p|²/m is 6.2 eV, as a mean over polarisations (5.8 across c and 6.8 along c). That is summed over the 3 transitions within about 0.03 eV of the lowest.", "The polarisations' onsets lie close together: their spread, from where one reaches 1 per μm to where all do, is 0.02 eV.", "Up to 8 eV, the mean ε₂, smoothed, has peaks of 11 at 1.8 eV, 11 at 4.2 eV and 9.0 at 6.3 eV.", "Light of 589 nm lies above the direct gap, so the index there is the real part of a complex one, which we haven't tested and which can change fast with the wavelength. The mean index doesn't rise from 656 nm to 486, where it is 3.45 and 3.00, so it has no Abbe number.", "Sunlight (AM1.5G) offers 60.4 mA/cm² above the band gap of 0.71 eV, of which a film 500 nm thick on a mirror, with no reflection at its front, absorbs 57.9. With only the radiative loss of a perfect absorber with that gap, a film's efficiency would be 22.9%. That is as uncertain as the absorption near the edge.", "The shift exceeds the gap that it corrects, so the strength of the absorption near the edge is uncertain.", "Spin–orbit coupling, which is left out, narrows the least direct gap by 0.25 eV, and may move the onsets by as much. A solar cell's efficiency could be far from this one."]}, "run_times": {"this_property": ["HSE06 single point with band energies, 2 runs (8 atoms, 75 k-points): 53 s (bands at 2 k-points) and 91 s (bands at 3 k-points) on 16 vCPUs.", "HSE06 single point (8 atoms, 75 k-points): 42 s on 16 vCPUs (Intel Xeon).", "r²SCAN+rVV10 single point with independent-particle optics, 2 runs (8 atoms, 147 k-points): 29 s (1 k-point for the optics, 11 empty bands) and 2.6 min (43 empty bands) on 4 vCPUs (AMD EPYC).", "Together these used 62 vCPU-minutes."]}}